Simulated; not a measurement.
{"formula": "BaSrMgAs2", "space_group": "Cmc2_1", "property": "band gap", "method": {"name": "HSE06, without phonons or spin–orbit coupling, but for the values that name the coupling", "program": "dft", "known_error": "In our tests on 150 semiconductors to which it gave 1 to 4 eV, HSE06 missed the measured gap by 0.3 eV on average, and was up to about 1 eV too narrow in ionic ones."}, "caution": "The crystal's structure or ground state is in some doubt; see the notes after the results.", "structure": {"cell": {"a": 4.466, "b": 16.452, "c": 8.246}, "sites": [["Ba", "4a", 0, 0.0503, 0], ["Sr", "4a", 0, 0.2022, 0.3407], ["Mg", "4a", 0, 0.4037, 0.1393], ["As", "4a", 0, 0.1781, 0.7082], ["As", "4a", 0, 0.4428, 0.8085]], "relaxed_in": "r²SCAN+rVV10", "starting_structure": "a calculated one from the Open Quantum Materials Database"}, "values": {"band_gap_eV": 1.66, "gap_type": "direct", "valence_top_at": "Γ", "conduction_bottom_at": "Γ", "least_direct_gap_eV": 1.66, "band_gap_with_spin_orbit_eV": 1.62}, "ground_state": {"method": "r²SCAN+rVV10", "program": "dft", "energy_above_hull_meV_per_atom": 50, "band_gap_eV": 1.39, "magnetic_order": "none"}, "notes_on_the_results": {"notes": ["The gap with spin–orbit coupling is HSE06's, less the 0.04 eV that the coupling takes from the gap in r²SCAN on this structure.", "The remaining notes are on the crystal's structure and ground state.", "The crystal lies 50 meV per atom above another structure of this formula, one built by analogy with a form of BaCaMgAs₂, in space group Cmc2_1 too but with its atoms arranged differently."]}, "run_times": {"this_property": ["HSE06 single point with band energies (10 atoms, 48 k-points, bands at 3 k-points): 22 s on 16 vCPUs (AMD EPYC).", "r²SCAN single point, 2 runs (10 atoms): 9 s (45 k-points) and 19 s (144 k-points) on 4 vCPUs (AMD EPYC).", "r²SCAN single point with band energies, 3 runs (10 atoms, 45 k-points): from 9 s (bands at 8 k-points) to 22 s (bands at 62 k-points) on 4 vCPUs (AMD EPYC), summing to 46 s.", "r²SCAN+SOC single point with band energies (10 atoms, 45 k-points, with a search for the band edges over many further k-points): 40 s on 16 vCPUs (AMD EPYC).", "Together these used 21 vCPU-minutes.", "Of these, the runs added for a study of the band edges with spin–orbit coupling (methods run: r²SCAN, r²SCAN+SOC) used 16 vCPU-minutes.", "A calculation may also rest on runs that weren't added for it."]}}